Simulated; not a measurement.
{"formula": "Ca2Au9Zn3", "space_group": "C222", "property": "relaxed structure and formation energy", "method": {"name": "r²SCAN", "program": "dft", "known_error": "On alloys and other crystals with few anions or none in our tests, it missed measured formation enthalpies by 0.05 eV per atom and volumes by 1.5% on average. Its competing phases and elements may have used any of our builds. Put on one zero, their energies agreed within 0.13 meV per atom in nine of ten, but about one magnetic run in fifty ended in another state."}, "notes": ["A learned potential took the relaxation's first steps, and DFT finished it. No distortion of lower symmetry was looked for, except any that an order of spins or orbitals brings, so the crystal may be unstable against one.", "The values with spin–orbit coupling rest on a further run, with no atom moved. All the others leave it out.", "The hull is built from a list of measured and predicted phases of these elements, in the same method. Most of those were relaxed by a learned potential and then loosely by DFT, which in a few left the potential's cell as it was.", "In our tests the cohesive energies of 22 transition metals missed by 0.4 eV per atom on average, and a compound carries its elements' errors in proportion.", "The states at the Fermi level are averaged over about 0.1 eV.", "A label such as Au1 counts that element's sites, in the structure's order.", "The formation energy is relative to fcc Ca, fcc Au and hcp Zn.", "The relaxed crystal is itself among the listed phases, one from the Materials Project."], "values": {"formation_energy_eV_per_atom": -0.481, "energy_above_hull_meV_per_atom": 7, "cohesive_energy_eV_per_atom": 3.29, "band_gap_eV": 0.0, "states_at_fermi_level_per_eV_per_atom": 0.27, "unenhanced_sommerfeld_coefficient_mJ_per_K2_per_mol_of_atoms": 0.63, "density_g_per_cm3": 13.07, "volume_Å3_per_atom": 18.59, "magnetic_order": "none", "formation_energy_with_spin_orbit_eV_per_atom": -0.485, "band_gap_with_spin_orbit_eV": 0.0, "states_at_fermi_level_with_spin_orbit_per_eV_per_atom": 0.29, "dimensions_of_bonding": 3, "is_polar": false, "nearest_neighbours_Å": {"Au–Zn": 2.65, "Zn–Zn": 2.65, "Au–Au": 2.78, "Ca–Au": 2.96}, "neighbours": {"Ca": "12 Au at 2.96 to 3.39 Å", "Au1": "2 Zn at 2.65 Å and 8 Au (4 at 2.87 and 4 at 2.94 Å)", "Au2": "4 Au (2 at 2.78 and 2 at 2.79 Å), 4 Zn at 2.84 Å and 3 Ca (1 at 2.96 and 2 at 3.39 Å)", "Au3": "6 Au (2 at 2.81, 2 at 2.87 and 2 at 2.89 Å), 2 Zn at 2.87 Å and 3 Ca (1 at 2.99 and 2 at 3.22 Å)", "Au4": "3 Zn (1 at 2.76, 1 at 2.78 and 1 at 2.93 Å), 5 Au at 2.79 to 2.94 Å and 3 Ca (1 at 2.98, 1 at 3.30 and 1 at 3.32 Å)", "Zn1": "10 Au (2 at 2.65, 4 at 2.87 and 4 at 2.93 Å)", "Zn2 and Zn3": "2 Zn at 2.65 Å and 8 Au at 2.76 to 2.84 Å"}, "shortest_distances_of_other_pairs_Å": {"Ca–Zn": 3.7}, "lowest_mixture_of_other_formulas": [{"formula": "CaAu5Zn", "space_group": "I-4m2", "share_of_atoms": 0.5, "formation_energy_eV_per_atom": -0.454, "structure_is_by_analogy": true}, {"formula": "CaAu4Zn2", "space_group": "I4/mmm", "share_of_atoms": 0.5, "formation_energy_eV_per_atom": -0.497, "structure_is_by_analogy": true}], "energy_above_that_mixture_meV_per_atom": -5}, "structure": {"cell": {"a": 5.301, "b": 9.914, "c": 9.905}, "sites": [["Ca", "4k", 0.25, 0.25, 0.2434], ["Au", "2a", 0, 0, 0], ["Au", "4k", 0.25, 0.25, 0.5425], ["Au", "4k", 0.25, 0.25, 0.9412], ["Au", "8l", 0.2475, 0.4498, 0.7405], ["Zn", "2b", 0, 0.5, 0], ["Zn", "2c", 0.5, 0, 0.5], ["Zn", "2d", 0, 0, 0.5]], "relaxed_in": "r²SCAN", "before_relaxation": {"source": "a calculated one from the Materials Project", "space_group": "C222", "cell": {"a": 5.302, "b": 9.952, "c": 9.886}, "sites": [["Ca", "4k", 0.25, 0.25, 0.2441], ["Au", "2a", 0, 0, 0], ["Au", "4k", 0.25, 0.25, 0.5442], ["Au", "4k", 0.25, 0.25, 0.9416], ["Au", "8l", 0.2475, 0.45, 0.7412], ["Zn", "2b", 0, 0.5, 0], ["Zn", "2c", 0.5, 0, 0.5], ["Zn", "2d", 0, 0, 0.5]]}}, "notes_on_the_results": {"notes": ["The crystal lies 7 meV per atom above another structure of this formula, one from Alexandria in space group C2/c. That structure has a formation energy of −0.488 eV per atom and 18.7 Å³ per atom, and is listed with 28 atoms in its primitive cell. On its own mesh of k-points, that structure's gap is zero in r²SCAN.", "No lower state came from starting with parallel spins."]}, "run_times": {"relaxation_and_ground_state": ["The learned potential PET-MAD, first guess at the structure, which DFT may not use (14 atoms): 17 s on 4 vCPUs (AMD EPYC).", "r²SCAN single point, 5 runs (14 atoms): from 17 s (144 k-points, light settings) to 2.0 min (384 k-points) on 4 vCPUs (Intel Xeon), summing to 3.9 min.", "r²SCAN relaxation (14 atoms, 180 k-points, 5 steps): 60 s on 4 vCPUs (Intel Xeon 6975P-C).", "r²SCAN single point with band energies (14 atoms, 180 k-points, bands at 210 k-points): 75 s on 4 vCPUs (AMD EPYC 9R45).", "r²SCAN single point with density of states (14 atoms, 81 k-points, 648-point k-mesh for the density of states): 58 s on 4 vCPUs (Intel Xeon 6975P-C).", "r²SCAN+SOC single point with density of states (14 atoms, 81 k-points, 648-point k-mesh for the density of states): 6 s on one H100 GPU.", "Together these used 30 vCPU-minutes and 6 s of an H100."]}}